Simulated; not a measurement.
{"material": "amorphous As₂₃Ge₁₁Se₆₆", "nominal_atomic_percent": {"As": 23.0, "Ge": 11.0, "Se": 66.0}, "how_its_cells_were_made": "A learned potential (a NEP) cooled 6 melts of about 100 atoms (starting temperature 1200 K) at 0.7 K/ps, under 0.3 GPa, and another, PET-MAD, annealed them. VASP, in r²SCAN+rVV10 without spin, then relaxed each glass's atoms and volume at 0 K. The melts were cooled under a load, which was chosen to bring six trial glasses near their measured densities. So fast a quench leaves more disorder than a real glass has, and the composition may really crystallise or unmix.", "cell": "Number 2 of 6. One cell's values scatter about the glass's.", "atoms_in_the_cell": {"As": 24, "Ge": 11, "Se": 68}, "structure": {"method": "A learned potential's quench, last relaxed in r²SCAN+rVV10 by our DFT code.", "cubic_cell_side_angstrom": 14.537, "positions_angstrom": {"As": [[2.12, 4.56, 9.11], [8.92, 6.81, 3.06], [4.18, 3.85, 4.28], [6.67, 9.95, 2.5], [0.12, 14.33, 3.73], [10.49, 3.12, 8.39], [12.9, 5.13, 7.05], [0.15, 2.2, 14.31], [3.46, 6.88, 3.44], [5.02, 0.31, 11.45], [12.1, 1.32, 10.71], [9.66, 13.44, 5.2], [6.76, 8.86, 14.21], [4.64, 5.18, 1.02], [5.25, 3.7, 7.67], [6.3, 13.57, 9.65], [7.71, 1.56, 3.5], [6.74, 5.37, 9.05], [4.39, 10.18, 12.22], [12.84, 4.97, 0.83], [6.26, 12.94, 4.84], [11.52, 11.33, 13.03], [4.56, 14.2, 7.99], [7.09, 1.88, 11.03]], "Ge": [[9.55, 10.42, 7.41], [13.27, 7.37, 13.26], [10.04, 3.58, 1.72], [14.05, 10.27, 0.92], [10.91, 7.38, 6.03], [3.28, 11.21, 6.16], [1.38, 2.15, 5.93], [2.48, 12.63, 14.34], [0.4, 14.47, 12.03], [5.31, 6.41, 12.47], [1.27, 9.13, 4.0]], "Se": [[11.16, 3.66, 14.17], [13.28, 1.78, 3.49], [11.94, 7.93, 11.37], [9.08, 1.28, 12.31], [4.95, 3.03, 2.15], [0.56, 14.5, 6.12], [8.7, 12.62, 7.27], [1.24, 7.51, 10.78], [11.84, 7.15, 0.6], [12.76, 12.85, 3.93], [4.9, 6.5, 10.13], [6.29, 4.11, 5.53], [14.48, 10.94, 9.73], [1.77, 9.47, 9.6], [4.42, 9.2, 6.71], [7.82, 9.03, 8.33], [9.53, 1.27, 1.96], [11.55, 4.68, 3.09], [10.39, 9.22, 12.55], [3.76, 8.03, 13.28], [8.0, 4.78, 2.12], [1.45, 2.05, 12.29], [1.75, 12.52, 12.08], [3.98, 12.48, 4.28], [4.58, 11.54, 14.23], [8.98, 6.21, 5.4], [3.07, 12.35, 8.27], [10.85, 0.72, 8.78], [4.4, 4.35, 13.31], [1.0, 10.87, 5.6], [7.52, 6.74, 13.34], [13.84, 8.77, 2.76], [11.07, 10.18, 9.21], [6.73, 13.99, 2.74], [3.41, 0.21, 0.37], [9.33, 12.31, 13.37], [9.47, 13.68, 11.43], [11.87, 11.21, 0.87], [1.08, 11.94, 1.61], [11.26, 6.57, 8.23], [3.63, 1.73, 5.27], [13.5, 0.1, 13.89], [11.59, 3.28, 6.25], [2.36, 5.69, 1.62], [7.72, 4.2, 10.87], [8.61, 9.71, 0.97], [7.47, 10.85, 4.56], [3.24, 9.19, 2.71], [1.71, 7.06, 5.09], [7.41, 1.07, 8.86], [0.91, 2.67, 8.19], [6.75, 10.01, 12.06], [13.0, 6.7, 5.18], [5.85, 10.27, 8.33], [8.69, 1.07, 5.66], [6.6, 7.64, 3.18], [13.08, 10.36, 7.92], [0.34, 3.41, 4.16], [3.54, 1.05, 9.75], [14.33, 5.35, 12.98], [0.16, 9.35, 13.41], [10.76, 9.71, 5.48], [12.2, 3.67, 10.01], [11.89, 13.52, 6.03], [1.8, 1.51, 1.42], [3.51, 5.3, 7.26], [0.38, 6.2, 8.99], [13.88, 14.4, 9.93]]}}, "density": {"method": "The volume that VASP's r²SCAN+rVV10 gave after the learned potential's quench.", "known_error": "It was about 4% under the measured density in 32 chalcogenide glasses and films.", "g_per_cm3": 4.31}, "thermal_conductivity": {"method": "Calculated by the harmonic theory of Allen and Feldman, in r²SCAN+rVV10 without spin, by our plane-wave PAW DFT code. That relaxed the cell's atoms again at its volume, to 0.003 eV/Å, and found its force constants by perturbation theory, at 300 eV and Γ. They were interpolated to 4×4×4 wavevectors. The long-ranged forces of the Born charges are left out in this cell, where the filled and empty levels at that k-point, which may be a defect's, lie within 0.5 eV, and the levels there are smeared by 0.05 eV. A mode's diffusivity sums its couplings to the others by the heat flux, and we gave that sum's delta function a Gaussian's standard deviation of 0.37 meV, which is four spacings of the lower half of the modes. The modes have Bose–Einstein statistics, and the structure is frozen at every temperature. Anharmonicity, the long free paths of sound waves, any electrons' heat and a film's interfaces are left out.", "known_error": "It usually reads low, and it failed its check on changes. For about 35 chalcogenide glasses and films at room temperature, it gave a median of about 0.75 of the measured value, and 0.6 to 1.15 for eight in ten. Most bulk selenides read about 0.7, as did Ge₂Sb₂Te₅, the best-measured film, while one laboratory's films and two Te-rich glasses mostly read high. It followed the changes among bulk Ge–Ga–Se glasses, but among like tellurides it did worse than assuming none. Other temperatures are unchecked, and many such glasses soften or crystallise below 600 K.", "at_300_k_w_per_m_k": 0.153, "along_x_y_and_z_at_300_k_w_per_m_k": [0.156, 0.165, 0.137], "by_temperature_w_per_m_k": {"100 K": 0.138, "150 K": 0.146, "200 K": 0.15, "250 K": 0.152, "300 K": 0.153, "400 K": 0.154, "500 K": 0.154, "600 K": 0.155}}, "run_times": ["r²SCAN+rVV10 relaxation, perturbation theory and Allen–Feldman sums in our DFT code (103 atoms): 1,192 s on 16 vCPUs (AMD EPYC)."]}